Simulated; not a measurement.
{"formula": "Mg3N2", "space_group": "P6_3/mmc", "property": "elastic stiffness", "method": {"name": "r²SCAN, from the stresses under strains of about 1% with the atoms relaxed, at 0 K", "program": "dft", "known_error": "In our tests of r²SCAN on semiconductors and insulators without moments, the bulk modulus was typically 6% from the measured one (167 crystals), and the shear modulus 4%, mostly too high (57)."}, "notes": ["The constants are the independent ones, in Voigt's notation, with x along a and y in the plane of a and b.", "The first three moduli are a polycrystal's, as Hill's means of Reuss's and Voigt's bounds, and they give the sound speeds and the Debye temperature. The hydrostatic bulk modulus is a single crystal's, in the limit of zero pressure. The minimum conductivity is Cahill's estimate of what vibrations alone would carry in the same solid fully disordered, at high temperature, and isn't the crystal's.", "An elastically stable crystal can still have unstable vibrations.", "The remaining notes are on the crystal's structure and ground state.", "The gap in r²SCAN is typically 20 to 30% too narrow, by our tests."], "caution": "The crystal's structure or ground state is in some doubt; see the notes after the results.", "values": {"bulk_modulus_GPa": 117, "shear_modulus_GPa": 79.6, "young_modulus_GPa": 195, "poisson_ratio": 0.22, "elastically_stable": true, "elastic_constants_GPa": {"C11": 223, "C12": 93.2, "C13": 50.0, "C33": 220, "C44": 90.8}, "density_g_per_cm3": 2.68, "hydrostatic_bulk_modulus_GPa": 116, "bulk_modulus_bounds_GPa": [116, 117], "shear_modulus_bounds_GPa": [78.4, 80.8], "universal_anisotropy_index": 0.16, "bulk_over_shear_modulus": 1.46, "young_moduli_along_x_y_z_GPa": [180, 180, 204], "linear_compressibilities_along_x_y_z_per_TPa": [2.63, 2.63, 3.35], "longitudinal_sound_speed_km_per_s": 9.12, "transverse_sound_speed_km_per_s": 5.45, "mean_sound_speed_km_per_s": 6.03, "debye_temperature_K": 774, "minimum_lattice_thermal_conductivity_W_per_m_K": 2.1}, "measured": ["Measured on Mg3N2 (Ia-3): density 2.712 g/cm³ (298 K).", "Measured on Mg3N2 (cubic, Ia-3): density 2.71 g/cm³ (298 K).", "Measured on Mg3N2 (Ia-3): density 2.71 g/cm³ (specific gravity)."], "structure": {"cell": {"a": 3.458, "c": 12.08}, "sites": [["Mg", "2b", 0, 0, 0.25], ["Mg", "4f", "1/3", "2/3", 0.0793], ["N", "2a", 0, 0, 0], ["N", "2c", "1/3", "2/3", 0.25]], "relaxed_in": "r²SCAN", "starting_structure": "a guess, made by putting other elements into another crystal's structure, and relaxing or resizing it with learned potentials"}, "ground_state": {"method": "r²SCAN", "program": "dft", "energy_above_hull_meV_per_atom": 67, "magnetic_order": "none"}, "notes_on_the_results": {"notes": ["The remaining notes are on the crystal's structure and ground state.", "The crystal lies 67 meV per atom above another structure of this formula, one from the Materials Project in space group Ia-3."]}, "run_times": {"this_property": ["r²SCAN relaxation in a fixed cell for the elastic constants, 2 runs (10 atoms, 243 k-points, 3 steps): 10 s each on 4 vCPUs (AMD EPYC).", "r²SCAN relaxation in a fixed cell for the elastic constants, 2 runs (10 atoms, 243 k-points, 4 steps): 11 s each on 16 vCPUs (AMD EPYC).", "Together these used 7.2 vCPU-minutes."]}}